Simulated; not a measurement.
{"formula": "Mn2V3O8", "space_group": "C2/m", "property": "relaxed structure and formation energy", "method": {"name": "r²SCAN+U (U = 1.7 eV on Mn and 1 eV on V)", "program": "dft", "known_error": "On oxides and halides with a U in our tests, it missed measured formation enthalpies by 0.03 eV per atom and volumes by 1% on average. Its competing phases and elements may have used any of our builds. Put on one zero, their energies agreed within 0.13 meV per atom in nine of ten, but about one magnetic run in fifty ended in another state."}, "notes": ["A learned potential took the relaxation's first steps, and DFT finished it. No distortion of lower symmetry was looked for, except any that an order of spins or orbitals brings, so the crystal may be unstable against one.", "The hull is built from a list of measured and predicted phases of these elements, in the same method. Most of those were relaxed by a learned potential and then loosely by DFT, which in a few left the potential's cell as it was.", "The energies of the metals with a U, and of O₂, F₂ and Cl₂, each have a shift that is fitted to measured formation enthalpies.", "A label such as V1 counts that element's sites, in the structure's order.", "The formation energy is relative to Mn's fitted energy, V's fitted energy and O₂'s fitted energy.", "Our list of phases has no other structure of this formula, so none was compared.", "Its gap is called direct or indirect in the zone of the magnetic cell, which is twice as large as the crystal's primitive cell and folds its bands.", "In our tests on oxides, the gap in r²SCAN with a U missed measured ones by 0.5 eV on average, and was about as often too wide as too narrow.", "r²SCAN+U can choose the wrong magnetic order, or give one to a crystal that really has none."], "caution": "Some of these results are doubtful; see the notes after them.", "structure": {"cell": {"a": 10.594, "b": 5.975, "c": 4.832, "beta": 111.08}, "sites": [["Mn", "4i", 0.2763, 0, 0.8408], ["V", "2a", 0, 0, 0], ["V", "4h", 0, 0.2732, 0.5], ["O", "4i", 0.1025, 0, 0.3977], ["O", "4i", 0.3945, 0, 0.5764], ["O", "8j", 0.1128, 0.2244, 0.8907]], "relaxed_in": "r²SCAN+U (U = 1.7 eV on Mn and 1 eV on V)", "before_relaxation": {"source": "a calculated one from the Alexandria database", "space_group": "C2/m", "cell": {"a": 10.641, "b": 6.099, "c": 4.925, "beta": 109.86}, "sites": [["Mn", "4i", 0.2792, 0, 0.8488], ["V", "2a", 0, 0, 0], ["V", "4h", 0, 0.2665, 0.5], ["O", "4i", 0.1028, 0, 0.3938], ["O", "4i", 0.3976, 0, 0.5797], ["O", "8j", 0.1139, 0.2228, 0.8883]]}}, "values": {"formation_energy_eV_per_atom": -2.349, "energy_above_hull_meV_per_atom": 27, "band_gap_eV": 0.96, "gap_is_direct": false, "least_direct_gap_eV": 1.0, "density_g_per_cm3": 4.55, "volume_Å3_per_atom": 10.98, "magnetic_order": "antiferromagnetic", "kind_of_order_is_decided_in_this_method": true, "net_moment_μB_per_formula_unit": 0.0, "dimensions_of_bonding": 3, "is_polar": false, "nearest_neighbours_Å": {"V–O": 1.84, "Mn–O": 2.09}, "neighbours": {"Mn": "6 O (1 at 2.09, 2 at 2.16 and 3 at 2.27 Å) [MnO₆ trigonal prism]", "V1": "6 O (2 at 1.84 and 4 at 1.99 Å) [VO₆ octahedron, angles 85 to 95°]", "V2": "6 O (2 at 1.86, 2 at 1.88 and 2 at 2.12 Å) [VO₆ octahedron, uneven bonds, angles 79 to 97°]", "O1": "3 V (1 at 1.84 and 2 at 2.12 Å) and 1 Mn at 2.27 Å", "O2": "2 V at 1.88 Å (93° apart) and 1 Mn at 2.09 Å", "O3": "2 V at 1.86 and 1.99 Å and 2 Mn at 2.16 and 2.27 Å"}, "shortest_distances_of_other_pairs_Å": {"V–V": 2.71, "Mn–V": 3.24, "Mn–Mn": 3.5}, "lowest_mixture_of_other_formulas": [{"formula": "Mn3V2O8", "space_group": "Cmce", "share_of_atoms": 0.625, "formation_energy_eV_per_atom": -2.3, "structure_is_from": "the Materials Project"}, {"formula": "V3O5", "space_group": "P-1", "share_of_atoms": 0.308, "formation_energy_eV_per_atom": -2.519, "structure_is_from": "the Materials Project"}, {"formula": "MnV2O4", "space_group": "I4_1/a", "share_of_atoms": 0.067, "formation_energy_eV_per_atom": -2.418, "structure_is_from": "the Materials Project"}], "energy_above_that_mixture_meV_per_atom": 27}, "notes_on_the_results": {"notes": ["Through its 6 O, Mn shares edges with 2 Mn and 3 V, and corners with 7 V. Through its 6 O, V1 shares edges with 2 Mn and 4 V, and corners with 6 Mn. Through its 6 O, V2 shares edges with 2 Mn and 4 V, and corners with 4 Mn.", "The relaxed crystal is itself among the listed phases, one from Alexandria.", "Occupations of the d shells' natural orbitals, out of 1 for each spin, with U = 1.7 eV on Mn and 1 eV on V: Mn, majority 0.99 × 3, 0.98 × 2 and minority 0.08, 0.07, 0.04 × 2, 0.03; V1, majority 0.98, 0.38, 0.29, 0.28, 0.21 and minority 0.32, 0.27, 0.17 × 2, 0.10; V2, majority 0.96, 0.36, 0.29, 0.26, 0.23 and minority 0.32, 0.28, 0.20, 0.17, 0.13.", "The electrons with a U may settle in several states, and this is the lowest that a search found in this cell."]}, "run_times": {"relaxation_and_ground_state": ["The learned potential PET-OMat, first guess at the structure, which DFT may not use (13 atoms): 12 s on 4 vCPUs (AMD EPYC).", "r²SCAN+U single point, 29 runs (spin-polarised): from 7 s (26 atoms, 24 k-points, light settings) to 89 s (26 atoms, 96 k-points, light settings) on 16 vCPUs, summing to 11 min.", "r²SCAN+U single point, 7 runs (13 atoms, spin-polarised): from 17 s (252 k-points) to 27 s (150 k-points, light settings) on 4 vCPUs (AMD EPYC), summing to 2.6 min.", "r²SCAN+U search for the lowest filling of the orbitals, 2 runs (spin-polarised, light settings): 19 s (26 atoms, 12 k-points) and 54 s (13 atoms, 24 k-points) on 4 vCPUs.", "r²SCAN+U relaxation (13 atoms, 135 k-points, spin-polarised, 7 steps): 7 s on one H100 GPU.", "r²SCAN+U relaxation, 4 runs (spin-polarised, 7 steps): from 40 s (26 atoms, 60 k-points) to 76 s (26 atoms, 72 k-points) on 16 vCPUs, summing to 3.8 min.", "r²SCAN+U single point with band energies, 2 runs (26 atoms, 144 k-points, spin-polarised): 33 s (bands at 60 k-points) and 74 s (bands at 260 k-points) on 16 vCPUs (AMD EPYC).", "Together these used 4.6 vCPU-hours and 7 s of an H100."]}}